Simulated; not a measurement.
{"formula": "AuAmBr6", "space_group": "C2/m", "property": "magnetic ground state among collinear orders", "method": {"name": "r²SCAN+rVV10", "program": "dft", "known_error": "On compounds of Ce, Yb and the actinides in our tests, it told rightly whether a magnet has a net moment or is an antiferromagnet in 29 of 41, and gave moments to 30 of 43 that have no magnetic order."}, "notes": ["The moments are spins alone, and a site's is that within a sphere whose radius is about 0.4 of its atom's shortest bond.", "A label such as Br1 counts that element's sites, in the structure's order.", "The values with spin–orbit coupling rest on a further run, with no atom moved and the spins started along c. All the others leave it out.", "Nearly all the compounds of Am from which the hull is built are copies of like elements' compounds, so a missing competing phase is likelier than usual.", "A partly filled 5f shell has several states in r²SCAN, and a calculation can end in one that is up to 0.1 eV per atom above the lowest, with another gap and another ranking of the magnetic orders. In our tests against measurement, r²SCAN bound trivalent americium too weakly, by about 0.8 eV for each Am atom, and tetravalent by 0.4. So it can make americium divalent where it really isn't.", "The moments on americium are the spins alone, without the orbital moment. In trivalent americium, the usual kind, the orbital moment cancels the spin, so americium may really have no moment.", "r²SCAN puts the filled 5f levels of americium too high and the empty ones too low, so the real gap may be much wider than r²SCAN's, as it was by 1.5 to 2 eV in our tests of three dioxides.", "The ground state's two gaps alone don't show whether spin–orbit coupling has inverted the bands.", "With spin–orbit coupling a gap in r²SCAN+rVV10 is usually too narrow, unless the bands are inverted, so it needn't be nearer the real one than the gap without."], "caution": "Some of these results are doubtful; see the notes after them.", "structure": {"cell": {"a": 7.167, "b": 10.725, "c": 7.243, "beta": 113}, "sites": [["Au", "2a", 0, 0, 0], ["Am", "2d", 0, 0.5, 0.5], ["Br", "4i", 0.2729, 0, 0.7273], ["Br", "8j", 0.2029, 0.1711, 0.2192]], "relaxed_in": "r²SCAN+rVV10", "starting_structure": "a guess, made by putting other elements into a known structure and scaling its cell"}, "values": {"magnetic_order": "antiferromagnetic", "kind_of_order_is_decided_in_this_method": true, "net_moment_μB_per_formula_unit": 0.0, "site_moments_μB": {"Am": [5.79, -5.79], "Br1": [0.08, -0.08]}, "with_spin_orbit": {"sizes_of_spin_moments_μB": {"Am": 5.57}}, "without_it_on_the_same_k_points": {"sizes_of_spin_moments_μB": {"Am": 5.79}}, "list_of_orders": [{"order": "the ground state's order (spins opposed in none of the Am–Am pairs at 6.45 Å and all at 7.24 Å)", "energy_meV_per_magnetic_atom": -3.9}, {"order": "spins opposed in half of the Am–Am pairs at 6.45 Å and none at 7.24 Å", "energy_meV_per_magnetic_atom": -3.2}, {"order": "spins opposed in all of the Am–Am pairs at 6.45 Å and all at 7.24 Å", "energy_meV_per_magnetic_atom": -2.6}, {"order": "spins opposed in half of the Am–Am pairs at 6.45 Å and all at 7.24 Å", "energy_meV_per_magnetic_atom": -0.7}, {"order": "parallel spins", "energy_meV_per_magnetic_atom": 0}]}, "ground_state": {"method": "r²SCAN+rVV10", "program": "dft", "energy_above_hull_meV_per_atom": 78}, "notes_on_the_results": {"notes": ["By their coarse meshes of k-points, the list's energies can be several meV off.", "The crystal's relaxation moved far from the starting structure.", "Spins are parallel out to 7.17 Å, and opposed in all of the Am–Am pairs at 7.24 Å and in all at 7.95 Å. The spins form alternating (001) layers, 6.7 Å apart. With its spins parallel, the net moment is 6.00 μB per formula unit, which counts the spin outside the spheres too.", "This is the lowest state found from ten collinear starts. The list's distances and energies, per Am, are from rougher runs with fewer k-points, on the structure relaxed from parallel spins. With the full k-points, and relaxed only where that promised a gain, this state lies 3.3 meV per Am below parallel spins. Relaxing this order promised next to no gain, so its structure is the one to which the parallel start relaxed. The list leaves out further states, from 0.0 up."]}}